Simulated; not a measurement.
{"formula": "Ta8Ir", "space_group": "I4/mmm", "property": "Bader charges", "method": {"name": "r²SCAN, with Bader's analysis of the density", "program": "our DFT code", "known_error": "In our tests on over 100 crystals, our DFT code's and VASP's mean charges of an element differed by 0.01 e in the median, and by about 0.3 e at most, in perchlorates, where our DFT code's match a calculation with all the electrons."}, "notes": ["Sites are numbered by element in the order of the structure's list, and are given only where an element's atoms differ by 0.05 e or more.", "A Bader charge is not an oxidation state: in a salt it's usually smaller, and in an alloy it also counts how the atoms share the space.", "Our own script averages the atoms' charges, and gives any maximum of the density on a bond between two like atoms of a non-metal or metalloid to those atoms.", "Electrons between the atoms, as in an electride, count as an atom's unless the density has a maximum there.", "The values leave out spin–orbit coupling."], "values": {"mean_charges_e": {"Ta": 0.23, "Ir": -1.8}, "charges_of_unlike_sites_e": {"Ta1": 0.35, "Ta2": 0.1}, "mean_basin_volumes_Å3": {"Ta": 16.9, "Ir": 22.0}}, "structure": {"cell": {"a": 9.728, "c": 3.323}, "sites": [["Ta", "8h", 0.3354, 0.3354, 0], ["Ta", "8i", 0.3326, 0, 0], ["Ir", "2a", 0, 0, 0]], "relaxed_in": "r²SCAN", "starting_structure": "a calculated one from the Alexandria database"}, "ground_state": {"method": "r²SCAN", "program": "our DFT code", "energy_above_hull_meV_per_atom": 30, "magnetic_order": "none"}, "run_times": {"this_property": ["Our DFT code, r²SCAN single point with Bader charges (9 atoms, 648 k-points): 61 s on 4 vCPUs (AMD EPYC)."]}}